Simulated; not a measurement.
{"series": "The ions of MH3(vinyl), in the gas", "what_changes": "the central atom, M", "about": "These values are gathered from the members' own records, and the series may have further members that aren't given here. A pair of members is compared in the methods that have both. The methods disagree on it if two put it in opposite orders, each by more than any stated margin, and it's otherwise too close to tell if one is within that margin. Signs are counted likewise. A percentage is null where the mean size is within the margin. Agreement between methods doesn't show that they're right.", "quantities": [{"quantity": "the vertical ionisation energy, in eV", "methods_and_checks": ["Single points in PySCF, in a triple-zeta basis with diffuse functions (quadruple zeta for CCSD(T)), on ωB97X-D3(BJ) structures, with a shared spin–orbit shift and, unless the value is vertical, zero-point energy. A member may never have been made. The check that follows covers only the members that are marked as within it. On 58 measured vertical ionisation energies of main-group molecules (all closed-shell, and mostly halides, hydrides and organics), ωB97M-V is off by a mean of 0.14 eV (1.3%), which passes the limit of 3% that was set beforehand, as do its trends."], "members": [{"member": "SiH3(vinyl)", "ωB97M-V": 10.28, "PBE0-D3(BJ)": 10.15, "r²SCAN-D4": 10.06, "B2GP-PLYP-D3(BJ)": 10.34, "CCSD(T)": 10.52}, {"member": "GeH3(vinyl)", "ωB97M-V": 10.16, "PBE0-D3(BJ)": 10.03, "r²SCAN-D4": 9.93, "B2GP-PLYP-D3(BJ)": 10.22, "CCSD(T)": 10.39}, {"member": "SnH3(vinyl)", "ωB97M-V": 10.12, "PBE0-D3(BJ)": 9.93, "r²SCAN-D4": 9.81, "B2GP-PLYP-D3(BJ)": 10.16, "CCSD(T)": 10.31}], "agreement": {"margin": 0.05, "all methods": {"on_each_member's_sign": {"agree": 3, "disagree": 0}, "on_each_pair's_order": {"agree": 2, "disagree": 0, "too_close_to_tell": 1}}, "PBE0-D3(BJ) against ωB97M-V": {"on_each_member's_sign": {"agree": 3, "disagree": 0}, "on_each_pair's_order": {"agree": 2, "disagree": 0, "too_close_to_tell": 1}, "mean_difference": -0.15, "mean_absolute_difference_as_percent_of_the_mean_size": 1.5, "mean_absolute_difference_in_changes_between_members_as_percent_of_their_mean_size": 37.5}, "r²SCAN-D4 against ωB97M-V": {"on_each_member's_sign": {"agree": 3, "disagree": 0}, "on_each_pair's_order": {"agree": 2, "disagree": 0, "too_close_to_tell": 1}, "mean_difference": -0.253, "mean_absolute_difference_as_percent_of_the_mean_size": 2.5, "mean_absolute_difference_in_changes_between_members_as_percent_of_their_mean_size": 56.2}, "B2GP-PLYP-D3(BJ) against ωB97M-V": {"on_each_member's_sign": {"agree": 3, "disagree": 0}, "on_each_pair's_order": {"agree": 2, "disagree": 0, "too_close_to_tell": 1}, "mean_difference": 0.0533, "mean_absolute_difference_as_percent_of_the_mean_size": 0.5, "mean_absolute_difference_in_changes_between_members_as_percent_of_their_mean_size": 12.5}, "CCSD(T) against ωB97M-V": {"on_each_member's_sign": {"agree": 3, "disagree": 0}, "on_each_pair's_order": {"agree": 2, "disagree": 0, "too_close_to_tell": 1}, "mean_difference": 0.22, "mean_absolute_difference_as_percent_of_the_mean_size": 2.2, "mean_absolute_difference_in_changes_between_members_as_percent_of_their_mean_size": 31.2}}}, {"quantity": "the adiabatic ionisation energy, in eV", "methods_and_checks": ["Single points in PySCF, in a triple-zeta basis with diffuse functions (quadruple zeta for CCSD(T)), on ωB97X-D3(BJ) structures, with a shared spin–orbit shift and, unless the value is vertical, zero-point energy. A member may never have been made. Each ion has the lowest form that any start reached. Other isomers weren't searched for, and may lie lower. The check that follows covers only the members that are marked as within it. On 34 measured adiabatic ionisation energies of main-group molecules (mostly small hydrides, halides and alkyls, and none of Ga, In, Sn or Zn), ωB97M-V is off by a mean of 0.16 eV (1.6%), which passes the limit of 3% that was set beforehand, as do its trends."], "members": [{"member": "SiH3(vinyl)", "ωB97M-V": 9.71, "PBE0-D3(BJ)": 9.63, "r²SCAN-D4": 9.54, "B2GP-PLYP-D3(BJ)": 9.77, "CCSD(T)": 9.93}, {"member": "GeH3(vinyl)", "ωB97M-V": 9.55, "PBE0-D3(BJ)": 9.46, "r²SCAN-D4": 9.38, "B2GP-PLYP-D3(BJ)": 9.61, "CCSD(T)": 9.77}, {"member": "SnH3(vinyl)", "note": "SnH3(vinyl)⁺ has 1 stretched or broken Sn–H bond (2.87 Å) and 1 new C–H contact at a bonding distance (1.09 Å). So this value isn't comparable with an intact ion's."}]}, {"quantity": "the peak of the total cross section for ionisation by electrons, in Å²", "methods_and_checks": ["The binary-encounter-Bethe (BEB) model, on PySCF's Hartree–Fock orbitals with its threshold moved to DFT's ionisation energy, or on G₀W₀'s levels from ωB97X-D3(BJ). Both have core potentials beyond Ne. On 13 measured peak cross sections of main-group molecules (etchants, CO2 and halides of Si, Ga, Ge and Sn), BEB on Hartree–Fock's levels is off by a mean of 1.54 Å² (20.6%), and it misses the limits that were set beforehand (20% in values, 50% in their differences, and 85% of those with the right sign). On those 13, BEB on G₀W₀'s levels is off by 22.7%, and misses the limits too. On 7 more (alcohols, oxides of nitrogen and C2H2), which are too few to judge, the two are off by 12.5% and 20.6%, or 16.1% and 19.5% with a rough value for SiMe4."], "members": [{"member": "SiH3(vinyl)", "BEB on Hartree–Fock's levels": 8.97, "BEB on G₀W₀'s levels": 9.68}, {"member": "GeH3(vinyl)", "BEB on Hartree–Fock's levels": 9.25, "BEB on G₀W₀'s levels": 9.96}, {"member": "SnH3(vinyl)", "BEB on Hartree–Fock's levels": 9.86, "BEB on G₀W₀'s levels": 10.6}], "agreement": {"BEB on G₀W₀'s levels against BEB on Hartree–Fock's levels": {"on_each_member's_sign": {"agree": 3, "disagree": 0}, "on_each_pair's_order": {"agree": 3, "disagree": 0}, "mean_difference": 0.72, "mean_absolute_difference_as_percent_of_the_mean_size": 7.7, "mean_absolute_difference_in_changes_between_members_as_percent_of_their_mean_size": 3.4}}}, {"quantity": "the mean static electronic polarisability, in Å³", "methods_and_checks": ["ωB97M-V without its VV10 term, in PySCF, with all electrons in x2c-TZVPPall and diffuse functions. The polarisability is the electronic part alone, from the dipole in small static fields. The check that follows covers only the members that are marked as within it. On 16 measured polarisabilities (of hydrides, halides, three metallocenes and OsO4), ωB97M-V is off by a mean of 0.31 Å³ (3.6%), which passes the limit of 6% that was set beforehand, as do its trends."], "members": [{"member": "SiH3(vinyl)", "ωB97M-V": 8.1}, {"member": "GeH3(vinyl)", "ωB97M-V": 8.7}, {"member": "SnH3(vinyl)", "ωB97M-V": 9.99}]}]}